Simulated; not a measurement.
{"formula": "Cs2Pa3PuO12", "space_group": "R-3m", "property": "effective masses", "method": {"name": "r²SCAN without spin–orbit coupling or phonons, as the bare bands' conductivity masses, averaged over each edge's carriers at 300 K", "program": "The DFT code and BoltzTraP2 26.3.1", "known_error": "We have no test on magnets or on bands as narrow as its electrons', whose masses depend strongly on the functional, and whose real carriers often hop as small polarons."}, "notes": ["A carrier's mass is the harmonic mean over directions.", "The distance to the next band is the least at one k-point, among the states within 0.1 eV of the edge.", "The moments are held in their order, which a real crystal may have lost at 300 K. Another order, even of nearly the same energy, can halve or double a heavy mass.", "Values are capped at 50 mₑ. A heavier mass is only rough, and the interpolation's noise can make it far too light.", "In reality an actinide's 5f bands are much changed by spin–orbit coupling and by correlation, which are left out, so the figures for any edge that is made of them are only a rough guide.", "The remaining notes are on the crystal's structure and ground state.", "Few compounds of Pa have been made, so a missing competing phase is likelier than usual.", "A partly filled 5f shell has several states in r²SCAN, and a calculation can end in one that is up to 0.1 eV per atom above the lowest, with another gap and another ranking of the magnetic orders.", "r²SCAN puts the filled 5f levels of plutonium too high and the empty ones too low, so the real gap may be much wider than r²SCAN's, as it was by 1.5 to 2 eV in our tests of three dioxides.", "With spin–orbit coupling a gap in r²SCAN is usually too narrow, so it needn't be nearer the real one than the gap without.", "r²SCAN can choose the wrong magnetic order, or give one to a crystal that really has none."], "caution": "The crystal's structure or ground state is in some doubt; see the notes after the results.", "structure": {"cell": {"a": 7.973, "c": 19.64}, "sites": [["Cs", "6c", 0, 0, 0.3796], ["Pa", "9d", 0.5, 0, 0.5], ["Pu", "3a", 0, 0, 0], ["O", "18h", 0.119, 0.881, 0.9423], ["O", "18h", 0.1274, 0.8726, 0.1913]], "relaxed_in": "r²SCAN", "starting_structure": "a calculated one from the Alexandria database"}, "values": {"electron_mass_mₑ": "over 50", "electron_masses_by_direction_mₑ": {"in the ab plane": 42, "along c": "over 50"}, "electron_density_of_states_mass_mₑ": 20, "effective_density_of_conduction_states_at_300_K_per_cm3": 2.3e+21, "distance_to_the_next_conduction_band_of_its_spin_eV": 0.0, "hole_mass_mₑ": 2.8, "hole_masses_by_direction_mₑ": {"in the ab plane": 2.4, "along c": 4.8}, "hole_density_of_states_mass_mₑ": 2.7, "effective_density_of_valence_states_at_300_K_per_cm3": 1.1e+20, "distance_to_the_next_valence_band_of_its_spin_eV": 0.0}, "ground_state": {"method": "r²SCAN", "program": "dft", "energy_above_hull_meV_per_atom": 27, "magnetic_order": "antiferromagnetic"}, "notes_on_the_results": {"notes": ["Electrons: 41.8 mₑ in the ab plane and 1300 along c, with a harmonic mean of 62. Their density-of-states mass, with all bands and valleys, is 20.2 mₑ. At the edge's own wavevector, the next band of its spin lies 0.04 eV higher. Among the states within 0.1 eV of the edge, that vertical distance falls to zero.", "The magnetic cell is twice as large as the crystal's primitive cell. That folds the bands, so the next band can be the same one, brought from another wavevector.", "The remaining notes are on the crystal's structure and ground state.", "The ground state's moments on plutonium are the spins alone, without the orbital moments that spin–orbit coupling brings. The real moments on plutonium, and their order, may be quite different, or they may vanish.", "The spins lie 8.0 Å or more apart and hardly couple, so they would be paramagnetic at all but the lowest temperatures.", "The ground state's band edges weren't searched for again with spin–orbit coupling, so its gap with that may be too wide."]}, "run_times": {"this_property": ["r²SCAN single point with band energies, 7 runs (36 atoms, 64 k-points, spin-polarised): from 62 s (bands at 16 k-points) to 10 min (bands at 160 k-points) on 16 vCPUs (Intel Xeon), summing to 36 min.", "BoltzTraP2, band interpolation and Boltzmann transport (36 atoms, 32 bands, 184 irreducible k-points): 7 s on 4 vCPUs (Intel Xeon).", "Together these used 9.5 vCPU-hours."]}}